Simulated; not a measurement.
{"formula": "Pb2CoWO6", "space_group": "C2/m", "property": "Bader charges", "method": {"name": "r²SCAN+U (U = 2.3 eV on Co and 3 eV on W), with Bader's analysis of the density", "program": "our DFT code", "known_error": "In our tests on over 100 crystals, our DFT code's and VASP's mean charges of an element differed by 0.01 e in the median, and by about 0.3 e at most, in perchlorates, where our DFT code's match a calculation with all the electrons."}, "notes": ["A Bader charge is not an oxidation state: in a salt it's usually smaller, and in an alloy it also counts how the atoms share the space.", "Our own script averages the atoms' charges, and gives any maximum of the density on a bond between two like atoms of a non-metal or metalloid to those atoms.", "The values leave out spin–orbit coupling.", "The remaining notes are on the crystal's structure and ground state.", "In our tests on oxides, the gap in r²SCAN with a U missed measured ones by 0.5 eV on average, and was about as often too wide as too narrow.", "r²SCAN+U can choose the wrong magnetic order, or give one to a crystal that really has none."], "structure": {"cell": {"a": 9.746, "b": 5.647, "c": 5.71, "beta": 125.49}, "sites": [["Pb", "4i", 0.25, 0, 0.7391], ["Co", "2a", 0, 0, 0], ["W", "2d", 0, 0.5, 0.5], ["O", "4i", 0.2623, 0, 0.2042], ["O", "8j", 0.034, 0.2596, 0.2976]], "relaxed_in": "r²SCAN+U (U = 2.3 eV on Co and 3 eV on W)", "starting_structure": "a calculated one from the Materials Project"}, "values": {"mean_charges_e": {"Pb": 1.47, "Co": 1.46, "W": 3.15, "O": -1.26}, "mean_basin_volumes_Å3": {"Pb": 19.0, "Co": 8.9, "W": 8.4, "O": 12.1}}, "ground_state": {"method": "r²SCAN+U", "program": "our DFT code", "energy_above_hull_meV_per_atom": 19, "magnetic_order": "antiferromagnetic"}, "run_times": {"this_property": ["Our DFT code, r²SCAN+U single point with Bader charges (20 atoms, 192 k-points, spin-polarised): 50 s on 16 vCPUs (AMD EPYC)."]}}